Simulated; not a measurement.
{"material": "Mg₂Cu on Si(001)", "family": "metallic compounds on silicon and germanium", "design": {"semiconductor": "Si", "face": "(001)", "contact": "Mg2Cu"}, "name": "Mg₂Cu on Si(001)", "semiconductor": "Si", "semiconductor_face": "(001)", "contact": "Mg2Cu", "contact_structure": "relaxed from COD 1525235", "contact_space_group": "Fddd", "spin": "none, so any magnetic order is left out", "terminating_element": null, "segregated_element": null, "method": "Periodic cells of alternating semiconductor and contact, each with two interfaces and its own orientation of the contact, which takes the strain. The learned potential PET-MAD chose each cell's endings and arrangement. Our DFT code then relaxed all but the semiconductor's middle in r²SCAN (PAW, 480 eV). A barrier joins r²SCAN's Fermi level to the bulk's HSE06 band edges through the electrostatic potential in that middle, with spin–orbit coupling in the valence edge. It and the interface energy are means of the cell's two interfaces. The interface energy is against the bulk semiconductor and the strained contact, whose strain energy is the learned potential's, at the chemical potentials given, which are in the middle of any range that is left free, and against the pure element for any added atoms. That with no reservoir has each cell at the potentials that favour it least, of those that the two crystals allow. A relaxation has settled once its forces are under 0.12 eV/Å and the next step promises under 0.03 eV, or once they are under 0.35 eV/Å and two steps have gained under 0.03 eV.", "check_against_measurements": {"summary": "This method failed its comparison with measurements on such contacts. Against published barriers of 12 compound contacts on Si and Ge, half of them sputtered nitrides and most with one reading, it was 0.30 eV off (root mean square). The difference between two contacts was 0.36 eV off, which is worse than the 0.26 eV of predicting none, and had the right sign in only 7 of 18 pairs that differ by 0.2 eV or more. Three of the nitrides, including the worst miss, had an amorphous layer at the interface, which the calculation lacks, but it fails without them too. SiGe and interface energies are unchecked. So these values are this method's, and aren't known to be a real contact's.", "properties": {}}, "notes": ["every interface is clean and at 0 K; the search lets the outer 3 to 4 Å of each crystal mix, which for a reactive metal can take up most or all of the contact, as that may be only 11 Å thick", "the search is short and can miss the lowest arrangement, and the barriers have no image lowering or band bending", "the k-mesh is shifted to leave out the zone's centre, so states at a band's very edge aren't sampled; a negative barrier means that the Fermi level lies in the band, and its size is rough", "VASP supplied the band edges' small steps from the k-mesh to the true extrema, and the spin–orbit shift"], "electron_barrier_eV": 0.45, "hole_barrier_eV": 0.67, "hse06_band_gap_eV": 1.12, "interface_energy_J_per_m2": 0.7, "interface_energy_with_no_reservoir_J_per_m2": 0.73, "values_are": "means over the cells", "cells_without_a_result": 0, "barrier_standard_error_eV": 0.1, "barrier_standard_error_is": "from the 0.14 eV by which such a contact's cells usually scatter", "chemical_potentials_against_the_elements_eV": {"Si": 0.0, "Mg": -0.07, "Cu": -0.15}, "cells": [{"contact_face": "(001)", "contact_strains_percent": [4.1, 1.3], "area_angstrom2": 74.0, "formula": "Cu18Mg37Si80", "electron_barrier_eV": 0.46, "hole_barrier_eV": 0.66, "interface_energy_J_per_m2": 0.65, "rough_electron_barriers_at_the_semiconductors_upper_and_lower_faces_from_the_field_in_its_middle_eV": [0.54, 0.38], "k_mesh": [6, 2, 1], "largest_force_eV_per_angstrom": 0.033, "relaxation_settled": true, "thickest_mixed_layer_angstrom": 0.0, "contact_atoms": 55, "contact_atoms_over_3.6_angstrom_from_the_semiconductors": 34, "structure_from_the_learned_potential": {"lattice_angstrom": [[3.846, 3.846, 0.0], [-11.539, 7.693, 0.0], [-2.741, 1.041, 35.413]], "species": ["Mg", "Mg", "Mg", "Mg", "Mg", "Mg", "Mg", "Mg", "Mg", "Cu", "Cu", "Cu", "Cu", "Cu", "Cu", "Mg", "Mg", "Mg", "Mg", "Si", "Si", "Si", "Si", "Si", "Si", "Si", "Si", "Si", "Si", "Si", "Si", "Si", "Si", "Si", "Si", "Si", "Si", "Si", "Si", "Si", "Si", "Si", "Si", "Si", "Si", "Si", "Si", "Si", "Si", "Si", "Si", "Si", "Si", "Si", "Si", "Si", "Si", "Si", "Si", "Si", "Si", "Si", "Si", "Si", "Si", "Si", "Si", "Si", "Si", "Si", "Si", "Si", "Si", "Si", "Si", "Si", "Si", "Si", "Si", "Si", "Si", "Si", "Si", "Si", "Si", "Si", "Si", "Si", "Si", "Si", "Si", "Si", "Si", "Si", "Si", "Si", "Si", "Si", "Si", "Mg", "Mg", "Mg", "Mg", "Mg", "Mg", "Mg", "Mg", "Mg", "Cu", "Cu", "Cu", "Cu", "Cu", "Cu", "Mg", "Mg", "Mg", "Mg", "Mg", "Mg", "Mg", "Mg", "Mg", "Mg", "Mg", "Mg", "Cu", "Cu", "Cu", "Cu", "Cu", "Cu", "Mg", "Mg", "Mg"], "cartesian_positions_angstrom": [[-7.654, 7.703, -14.676], [1.74, 2.186, -14.616], [-4.683, 8.582, -14.562], [-1.212, 1.376, -14.493], [-3.386, 3.469, -14.454], [-2.543, 6.467, -14.451], [-6.713, 10.787, -13.305], [-5.569, 5.606, -13.101], [-0.538, 4.26, -12.836], [-8.577, 8.859, -12.454], [-8.1, 6.28, -12.414], [0.339, 1.76, -12.333], [-3.09, 4.98, -12.262], [-3.68, 7.592, -12.09], [-2.432, 2.403, -11.995], [2.297, 3.726, -11.759], [-1.13, 7.068, -11.49], [-6.216, 8.054, -11.622], [-9.864, 7.796, -10.604], [-3.863, 6.004, -10.338], [-7.662, 5.402, -10.337], [-7.803, 9.694, -10.247], [-0.022, 2.598, -10.204], [0.115, 5.1, -10.148], [-1.925, 5.751, -8.921], [-5.767, 5.739, -8.925], [-5.772, 9.501, -8.894], [-1.889, 1.963, -8.845], [1.899, 2.067, -8.763], [-1.879, 7.675, -7.532], [-9.62, 7.683, -7.533], [-1.983, 3.873, -7.49], [-5.8, 7.626, -7.48], [1.985, 3.938, -7.393], [3.898, 3.843, -6.092], [-3.829, 7.684, -6.158], [-7.711, 7.687, -6.131], [-0.017, 3.862, -6.136], [-3.864, 3.851, -6.105], [0.0, 1.923, -4.76], [-7.693, 5.77, -4.76], [-7.693, 9.616, -4.76], [0.0, 5.77, -4.76], [-3.846, 5.77, -4.76], [-5.77, 9.616, -3.4], [-1.923, 5.77, -3.4], [-5.77, 5.77, -3.4], [1.923, 1.923, -3.4], [-1.923, 1.923, -3.4], [-9.616, 7.693, -2.04], [-1.923, 7.693, -2.04], [-5.77, 7.693, -2.04], [1.923, 3.846, -2.04], [-1.923, 3.846, -2.04], [-3.846, 7.693, -0.68], [0.0, 3.846, -0.68], [-3.846, 3.846, -0.68], [-7.693, 7.693, -0.68], [3.846, 3.846, -0.68], [-7.693, 5.77, 0.68], [0.0, 5.77, 0.68], [-3.846, 5.77, 0.68], [-7.693, 9.616, 0.68], [0.0, 1.923, 0.68], [-1.923, 5.77, 2.04], [1.923, 1.923, 2.04], [-1.923, 1.923, 2.04], [-5.77, 5.77, 2.04], [-5.77, 9.616, 2.04], [-1.923, 7.693, 3.4], [1.923, 3.846, 3.4], [-1.923, 3.846, 3.4], [-5.77, 7.693, 3.4], [-9.616, 7.693, 3.4], [0.0, 3.846, 4.76], [-7.693, 7.693, 4.76], [3.846, 3.846, 4.76], [-3.846, 3.846, 4.76], [-3.846, 7.693, 4.76], [-0.037, 5.759, 6.126], [-7.716, 9.624, 6.066], [-0.001, 1.923, 6.181], [-3.785, 5.766, 6.103], [-7.706, 5.77, 6.149], [-5.695, 5.76, 7.421], [-5.867, 9.63, 7.464], [-1.992, 1.908, 7.503], [-9.541, 9.631, 7.512], [-1.915, 5.729, 7.561], [-5.794, 7.68, 8.779], [-5.721, 3.876, 8.832], [-9.613, 7.696, 8.86], [1.932, 3.857, 8.921], [-2.003, 3.773, 8.949], [-3.855, 8.294, 9.946], [-7.657, 6.968, 10.065], [0.049, 0.738, 10.188], [-0.017, 3.207, 10.217], [-3.952, 3.796, 10.402], [0.952, 5.315, 11.79], [-4.174, 6.358, 11.874], [-8.596, 10.574, 11.991], [-1.904, 4.372, 11.997], [-9.449, 7.6, 11.996], [-7.241, 5.517, 12.276], [0.045, 2.137, 13.079], [-4.998, 3.437, 13.218], [-6.417, 8.482, 13.332], [-9.004, 9.142, 14.084], [-2.451, 2.773, 14.09], [1.925, 4.121, 14.074], [-3.093, 5.369, 14.163], [-3.813, 7.781, 14.235], [-8.409, 6.594, 14.267], [-7.107, 11.104, 14.803], [-0.566, 4.71, 14.818], [-5.732, 5.92, 14.88], [-4.838, 8.95, 16.445], [-3.59, 3.843, 16.342], [1.531, 2.572, 16.302], [-2.698, 6.801, 16.476], [-1.445, 1.696, 16.333], [-7.827, 8.121, 16.361], [-10.801, 7.263, 17.855], [-5.665, 5.984, 17.962], [-0.624, 4.725, 17.896], [-6.332, 8.546, 18.626], [-5.036, 3.444, 18.67], [0.044, 2.141, 18.515], [-3.767, 7.916, 18.722], [-2.518, 2.793, 18.595], [-8.883, 9.194, 18.576], [-8.255, 6.64, 19.307], [-3.112, 5.367, 19.454], [1.97, 4.043, 19.159]]}, "structure_relaxed_in_r2scan": {"lattice_angstrom": [[3.846, 3.846, 0.0], [-11.539, 7.693, 0.0], [-2.693, 1.051, 35.417]], "species": ["Mg", "Mg", "Mg", "Mg", "Mg", "Mg", "Mg", "Mg", "Mg", "Cu", "Cu", "Cu", "Cu", "Cu", "Cu", "Mg", "Mg", "Mg", "Mg", "Si", "Si", "Si", "Si", "Si", "Si", "Si", "Si", "Si", "Si", "Si", "Si", "Si", "Si", "Si", "Si", "Si", "Si", "Si", "Si", "Si", "Si", "Si", "Si", "Si", "Si", "Si", "Si", "Si", "Si", "Si", "Si", "Si", "Si", "Si", "Si", "Si", "Si", "Si", "Si", "Si", "Si", "Si", "Si", "Si", "Si", "Si", "Si", "Si", "Si", "Si", "Si", "Si", "Si", "Si", "Si", "Si", "Si", "Si", "Si", "Si", "Si", "Si", "Si", "Si", "Si", "Si", "Si", "Si", "Si", "Si", "Si", "Si", "Si", "Si", "Si", "Si", "Si", "Si", "Si", "Mg", "Mg", "Mg", "Mg", "Mg", "Mg", "Mg", "Mg", "Mg", "Cu", "Cu", "Cu", "Cu", "Cu", "Cu", "Mg", "Mg", "Mg", "Mg", "Mg", "Mg", "Mg", "Mg", "Mg", "Mg", "Mg", "Mg", "Cu", "Cu", "Cu", "Cu", "Cu", "Cu", "Mg", "Mg", "Mg"], "cartesian_positions_angstrom": [[-7.67, 7.715, -14.68], [1.723, 2.19, -14.613], [-4.695, 8.567, -14.55], [-1.246, 1.387, -14.474], [-3.425, 3.464, -14.48], [-2.572, 6.467, -14.438], [-6.717, 10.783, -13.302], [-5.593, 5.595, -13.105], [-0.555, 4.274, -12.85], [-8.603, 8.868, -12.471], [-8.113, 6.268, -12.447], [0.326, 1.765, -12.333], [-3.117, 4.962, -12.301], [-3.692, 7.557, -12.048], [-2.433, 2.413, -12.003], [2.288, 3.73, -11.773], [-1.139, 7.074, -11.466], [-6.24, 8.05, -11.64], [-9.851, 7.813, -10.602], [-3.835, 5.917, -10.332], [-7.664, 5.435, -10.358], [-7.809, 9.726, -10.258], [-0.003, 2.6, -10.181], [0.118, 5.088, -10.141], [-1.922, 5.731, -8.902], [-5.764, 5.734, -8.937], [-5.775, 9.512, -8.904], [-1.88, 1.957, -8.836], [1.914, 2.063, -8.742], [-1.885, 7.672, -7.531], [-9.614, 7.676, -7.523], [-1.974, 3.863, -7.469], [-5.79, 7.625, -7.495], [1.984, 3.938, -7.383], [3.901, 3.842, -6.088], [-3.833, 7.683, -6.16], [-7.7, 7.689, -6.133], [-0.014, 3.86, -6.129], [-3.868, 3.851, -6.102], [0.0, 1.923, -4.76], [-7.693, 5.77, -4.76], [-7.693, 9.616, -4.76], [0.0, 5.77, -4.76], [-3.846, 5.77, -4.76], [-5.77, 9.616, -3.4], [-1.923, 5.77, -3.4], [-5.77, 5.77, -3.4], [1.923, 1.923, -3.4], [-1.923, 1.923, -3.4], [-9.616, 7.693, -2.04], [-1.923, 7.693, -2.04], [-5.77, 7.693, -2.04], [1.923, 3.846, -2.04], [-1.923, 3.846, -2.04], [-3.846, 7.693, -0.68], [0.0, 3.846, -0.68], [-3.846, 3.846, -0.68], [-7.693, 7.693, -0.68], [3.846, 3.846, -0.68], [-7.693, 5.77, 0.68], [0.0, 5.77, 0.68], [-3.846, 5.77, 0.68], [-7.693, 9.616, 0.68], [0.0, 1.923, 0.68], [-1.923, 5.77, 2.04], [1.923, 1.923, 2.04], [-1.923, 1.923, 2.04], [-5.77, 5.77, 2.04], [-5.77, 9.616, 2.04], [-1.923, 7.693, 3.4], [1.923, 3.846, 3.4], [-1.923, 3.846, 3.4], [-5.77, 7.693, 3.4], [-9.616, 7.693, 3.4], [0.0, 3.846, 4.76], [-7.693, 7.693, 4.76], [3.846, 3.846, 4.76], [-3.846, 3.846, 4.76], [-3.846, 7.693, 4.76], [-0.042, 5.759, 6.124], [-7.721, 9.623, 6.058], [-0.006, 1.923, 6.18], [-3.792, 5.766, 6.097], [-7.712, 5.769, 6.152], [-5.7, 5.757, 7.412], [-5.878, 9.622, 7.455], [-2.0, 1.914, 7.495], [-9.545, 9.628, 7.504], [-1.929, 5.729, 7.554], [-5.818, 7.67, 8.764], [-5.732, 3.875, 8.818], [-9.629, 7.688, 8.845], [1.93, 3.86, 8.899], [-2.017, 3.776, 8.945], [-3.876, 8.298, 9.911], [-7.674, 6.934, 10.027], [0.037, 0.75, 10.178], [-0.024, 3.207, 10.191], [-3.976, 3.802, 10.4], [0.956, 5.296, 11.793], [-4.167, 6.375, 11.874], [-8.544, 10.608, 12.029], [-1.909, 4.372, 12.001], [-9.414, 7.634, 11.999], [-7.239, 5.523, 12.256], [0.057, 2.158, 13.108], [-4.981, 3.45, 13.225], [-6.414, 8.514, 13.366], [-8.993, 9.173, 14.093], [-2.453, 2.774, 14.082], [1.928, 4.143, 14.096], [-3.084, 5.376, 14.167], [-3.796, 7.798, 14.228], [-8.397, 6.592, 14.277], [-7.082, 11.131, 14.827], [-0.568, 4.72, 14.84], [-5.719, 5.93, 14.863], [-4.832, 8.95, 16.442], [-3.58, 3.842, 16.336], [1.548, 2.571, 16.319], [-2.687, 6.807, 16.478], [-1.424, 1.715, 16.33], [-7.82, 8.131, 16.348], [-10.782, 7.267, 17.861], [-5.658, 5.977, 17.953], [-0.608, 4.725, 17.895], [-6.324, 8.537, 18.628], [-5.002, 3.452, 18.673], [0.037, 2.131, 18.516], [-3.774, 7.906, 18.726], [-2.515, 2.797, 18.617], [-8.834, 9.187, 18.594], [-8.243, 6.631, 19.319], [-3.1, 5.381, 19.458], [1.993, 4.035, 19.157]]}}, {"contact_face": "(001)", "contact_strains_percent": [5.0, 0.4], "area_angstrom2": 74.0, "formula": "Cu24Mg55Si80", "electron_barrier_eV": 0.44, "hole_barrier_eV": 0.67, "interface_energy_J_per_m2": 0.75, "rough_electron_barriers_at_the_semiconductors_upper_and_lower_faces_from_the_field_in_its_middle_eV": [0.31, 0.58], "k_mesh": [6, 2, 1], "largest_force_eV_per_angstrom": 0.027, "relaxation_settled": true, "thickest_mixed_layer_angstrom": 0.5, "contact_atoms": 79, "contact_atoms_over_3.6_angstrom_from_the_semiconductors": 62, "structure_from_the_learned_potential": {"lattice_angstrom": [[3.846, 3.846, 0.0], [-11.539, 7.693, 0.0], [1.461, -2.635, 41.841]], "species": ["Mg", "Mg", "Mg", "Cu", "Cu", "Cu", "Cu", "Cu", "Cu", "Mg", "Mg", "Mg", "Mg", "Mg", "Mg", "Mg", "Mg", "Mg", "Si", "Si", "Si", "Si", "Si", "Si", "Si", "Si", "Si", "Si", "Si", "Si", "Si", "Si", "Si", "Si", "Si", "Si", "Si", "Si", "Si", "Si", "Si", "Si", "Si", "Si", "Si", "Si", "Si", "Si", "Si", "Si", "Si", "Si", "Si", "Si", "Si", "Si", "Si", "Si", "Si", "Si", "Si", "Si", "Si", "Si", "Si", "Si", "Si", "Si", "Si", "Si", "Si", "Si", "Si", "Si", "Si", "Si", "Si", "Si", "Si", "Si", "Si", "Si", "Si", "Si", "Si", "Si", "Si", "Si", "Si", "Si", "Si", "Si", "Si", "Mg", "Si", "Si", "Si", "Si", "Si", "Mg", "Mg", "Mg", "Mg", "Mg", "Mg", "Mg", "Mg", "Mg", "Cu", "Cu", "Cu", "Cu", "Cu", "Cu", "Mg", "Mg", "Mg", "Mg", "Mg", "Mg", "Mg", "Mg", "Mg", "Mg", "Mg", "Mg", "Cu", "Cu", "Cu", "Cu", "Cu", "Cu", "Mg", "Mg", "Mg", "Mg", "Mg", "Mg", "Mg", "Mg", "Mg", "Mg", "Mg", "Mg", "Cu", "Cu", "Cu", "Cu", "Cu", "Cu", "Mg", "Mg", "Mg", "Mg", "Mg", "Mg", "Mg", "Mg", "Mg"], "cartesian_positions_angstrom": [[0.551, 3.083, -14.934], [-4.664, 4.363, -14.826], [-5.882, 9.455, -14.794], [-0.075, 5.718, -14.226], [-2.102, 3.679, -14.201], [-8.434, 10.153, -14.19], [-7.225, 4.908, -14.126], [-10.28, 8.216, -14.121], [-5.315, 6.907, -14.088], [-1.34, 1.163, -13.372], [-2.71, 6.22, -13.255], [-7.787, 7.523, -13.109], [-0.465, 4.112, -12.289], [-6.866, 10.578, -12.057], [-5.81, 5.307, -11.98], [1.74, 1.996, -11.988], [-3.491, 3.273, -11.875], [-4.743, 8.158, -11.796], [-3.76, 5.804, -10.41], [-7.707, 6.43, -10.196], [-7.704, 8.882, -10.177], [-0.025, 2.66, -10.075], [0.011, 5.172, -9.956], [-5.701, 5.838, -8.954], [-5.777, 9.607, -8.891], [-9.604, 9.621, -8.872], [-1.978, 5.736, -8.845], [-1.894, 1.943, -8.791], [-5.783, 3.884, -7.567], [-5.7, 7.7, -7.495], [-9.69, 7.69, -7.507], [2.023, 3.839, -7.472], [-1.998, 3.859, -7.426], [-7.673, 11.535, -6.066], [-3.809, 7.699, -6.122], [-7.692, 7.693, -6.176], [0.014, 3.846, -6.153], [-3.91, 3.848, -6.107], [0.0, 1.923, -4.76], [-7.693, 5.77, -4.76], [-7.693, 9.616, -4.76], [0.0, 5.77, -4.76], [-3.846, 5.77, -4.76], [-5.77, 9.616, -3.4], [-1.923, 5.77, -3.4], [-5.77, 5.77, -3.4], [1.923, 1.923, -3.4], [-1.923, 1.923, -3.4], [-9.616, 7.693, -2.04], [-1.923, 7.693, -2.04], [-5.77, 7.693, -2.04], [1.923, 3.846, -2.04], [-1.923, 3.846, -2.04], [-3.846, 7.693, -0.68], [0.0, 3.846, -0.68], [-3.846, 3.846, -0.68], [-7.693, 7.693, -0.68], [3.846, 3.846, -0.68], [-7.693, 5.77, 0.68], [0.0, 5.77, 0.68], [-3.846, 5.77, 0.68], [-7.693, 9.616, 0.68], [0.0, 1.923, 0.68], [-1.923, 5.77, 2.04], [-9.616, 9.616, 2.04], [-1.923, 1.923, 2.04], [-5.77, 5.77, 2.04], [-5.77, 9.616, 2.04], [-1.923, 7.693, 3.4], [1.923, 3.846, 3.4], [-1.923, 3.846, 3.4], [-5.77, 7.693, 3.4], [-9.616, 7.693, 3.4], [0.0, 3.846, 4.76], [-7.693, 7.693, 4.76], [3.846, 3.846, 4.76], [-3.846, 3.846, 4.76], [-3.846, 7.693, 4.76], [0.066, 5.77, 6.11], [-7.713, 9.618, 6.169], [-0.035, 1.915, 6.13], [-3.836, 5.768, 6.142], [-7.723, 5.773, 6.065], [-1.845, 5.735, 7.433], [-5.853, 5.77, 7.436], [-5.718, 9.653, 7.499], [1.859, 1.925, 7.507], [-1.912, 1.894, 7.569], [-1.933, 7.65, 8.8], [-1.857, 3.87, 8.879], [-5.794, 7.698, 8.869], [-9.606, 7.736, 8.95], [1.86, 3.794, 8.957], [-7.603, 5.728, 9.826], [-3.85, 4.394, 10.011], [-3.859, 6.871, 10.074], [-7.699, 10.992, 10.244], [-7.66, 8.532, 10.261], [-0.061, 3.809, 10.439], [0.954, 1.578, 11.91], [-0.472, 6.372, 11.92], [1.966, 4.587, 11.984], [-5.522, 7.85, 12.059], [-8.522, 6.972, 12.276], [-3.478, 5.573, 12.362], [-7.631, 10.048, 13.196], [-1.16, 3.633, 13.318], [-6.412, 4.856, 13.474], [0.787, 5.587, 14.181], [-9.607, 8.204, 14.213], [-0.532, 1.13, 14.217], [-1.807, 6.166, 14.232], [-6.974, 7.477, 14.337], [-4.524, 6.828, 14.344], [1.411, 3.046, 14.899], [-5.131, 9.435, 14.973], [-3.776, 4.23, 15.005], [-11.036, 7.672, 16.454], [-5.929, 6.378, 16.568], [-0.726, 5.103, 16.448], [-8.117, 8.558, 16.472], [-2.954, 7.23, 16.492], [-1.652, 2.145, 16.473], [1.346, 2.972, 18.002], [-5.064, 9.37, 18.044], [-3.786, 4.255, 18.065], [-7.628, 10.027, 18.68], [-6.358, 4.871, 18.735], [-1.211, 3.62, 18.685], [-9.561, 8.095, 18.731], [-4.418, 6.814, 18.782], [0.709, 5.535, 18.736], [-0.577, 1.05, 19.398], [-6.997, 7.457, 19.428], [-1.85, 6.165, 19.434], [-6.151, 10.455, 20.95], [-4.879, 5.323, 20.993], [0.245, 4.049, 20.958], [-9.087, 9.585, 20.946], [-3.958, 8.289, 20.998], [-2.68, 3.169, 20.97], [-6.957, 7.458, 22.5], [-1.865, 6.17, 22.519], [-0.58, 1.054, 22.473], [-5.042, 9.391, 23.189], [-3.785, 4.241, 23.213], [1.35, 2.975, 23.164], [-7.606, 10.025, 23.205], [-6.335, 4.891, 23.26], [-1.223, 3.613, 23.24], [-9.539, 8.111, 23.865], [-4.415, 6.816, 23.961], [0.706, 5.527, 23.927], [-6.487, 8.981, 25.453], [-5.28, 3.789, 25.491], [-0.112, 2.542, 25.44], [-7.41, 6.01, 25.452], [-2.345, 4.663, 25.488], [2.839, 3.433, 25.389]]}, "structure_relaxed_in_r2scan": {"lattice_angstrom": [[3.846, 3.846, 0.0], [-11.539, 7.693, 0.0], [1.46, -2.598, 41.876]], "species": ["Mg", "Mg", "Mg", "Cu", "Cu", "Cu", "Cu", "Cu", "Cu", "Mg", "Mg", "Mg", "Mg", "Mg", "Mg", "Mg", "Mg", "Mg", "Si", "Si", "Si", "Si", "Si", "Si", "Si", "Si", "Si", "Si", "Si", "Si", "Si", "Si", "Si", "Si", "Si", "Si", "Si", "Si", "Si", "Si", "Si", "Si", "Si", "Si", "Si", "Si", "Si", "Si", "Si", "Si", "Si", "Si", "Si", "Si", "Si", "Si", "Si", "Si", "Si", "Si", "Si", "Si", "Si", "Si", "Si", "Si", "Si", "Si", "Si", "Si", "Si", "Si", "Si", "Si", "Si", "Si", "Si", "Si", "Si", "Si", "Si", "Si", "Si", "Si", "Si", "Si", "Si", "Si", "Si", "Si", "Si", "Si", "Si", "Mg", "Si", "Si", "Si", "Si", "Si", "Mg", "Mg", "Mg", "Mg", "Mg", "Mg", "Mg", "Mg", "Mg", "Cu", "Cu", "Cu", "Cu", "Cu", "Cu", "Mg", "Mg", "Mg", "Mg", "Mg", "Mg", "Mg", "Mg", "Mg", "Mg", "Mg", "Mg", "Cu", "Cu", "Cu", "Cu", "Cu", "Cu", "Mg", "Mg", "Mg", "Mg", "Mg", "Mg", "Mg", "Mg", "Mg", "Mg", "Mg", "Mg", "Cu", "Cu", "Cu", "Cu", "Cu", "Cu", "Mg", "Mg", "Mg", "Mg", "Mg", "Mg", "Mg", "Mg", "Mg"], "cartesian_positions_angstrom": [[0.532, 3.063, -14.941], [-4.652, 4.361, -14.822], [-5.882, 9.443, -14.833], [-0.083, 5.707, -14.222], [-2.105, 3.673, -14.195], [-8.473, 10.119, -14.229], [-7.208, 4.913, -14.162], [-10.291, 8.194, -14.135], [-5.316, 6.904, -14.094], [-1.342, 1.143, -13.413], [-2.723, 6.216, -13.252], [-7.797, 7.507, -13.136], [-0.454, 4.088, -12.276], [-6.895, 10.518, -12.104], [-5.811, 5.306, -11.984], [1.703, 1.947, -11.987], [-3.517, 3.275, -11.874], [-4.734, 8.166, -11.804], [-3.77, 5.807, -10.391], [-7.708, 6.428, -10.161], [-7.701, 8.88, -10.151], [0.002, 2.692, -10.044], [0.015, 5.172, -9.93], [-5.705, 5.832, -8.933], [-5.779, 9.608, -8.86], [-9.593, 9.628, -8.842], [-1.982, 5.739, -8.838], [-1.876, 1.95, -8.792], [-5.781, 3.879, -7.555], [-5.699, 7.695, -7.483], [-9.689, 7.693, -7.489], [2.027, 3.852, -7.463], [-1.994, 3.857, -7.428], [-7.673, 11.538, -6.057], [-3.809, 7.698, -6.116], [-7.69, 7.693, -6.173], [0.014, 3.848, -6.157], [-3.904, 3.848, -6.106], [0.0, 1.923, -4.76], [-7.693, 5.77, -4.76], [-7.693, 9.616, -4.76], [0.0, 5.77, -4.76], [-3.846, 5.77, -4.76], [-5.77, 9.616, -3.4], [-1.923, 5.77, -3.4], [-5.77, 5.77, -3.4], [1.923, 1.923, -3.4], [-1.923, 1.923, -3.4], [-9.616, 7.693, -2.04], [-1.923, 7.693, -2.04], [-5.77, 7.693, -2.04], [1.923, 3.846, -2.04], [-1.923, 3.846, -2.04], [-3.846, 7.693, -0.68], [0.0, 3.846, -0.68], [-3.846, 3.846, -0.68], [-7.693, 7.693, -0.68], [3.846, 3.846, -0.68], [-7.693, 5.77, 0.68], [0.0, 5.77, 0.68], [-3.846, 5.77, 0.68], [-7.693, 9.616, 0.68], [0.0, 1.923, 0.68], [-1.923, 5.77, 2.04], [-9.616, 9.616, 2.04], [-1.923, 1.923, 2.04], [-5.77, 5.77, 2.04], [-5.77, 9.616, 2.04], [-1.923, 7.693, 3.4], [1.923, 3.846, 3.4], [-1.923, 3.846, 3.4], [-5.77, 7.693, 3.4], [-9.616, 7.693, 3.4], [0.0, 3.846, 4.76], [-7.693, 7.693, 4.76], [3.846, 3.846, 4.76], [-3.846, 3.846, 4.76], [-3.846, 7.693, 4.76], [0.058, 5.771, 6.108], [-7.716, 9.62, 6.154], [-0.031, 1.916, 6.12], [-3.837, 5.762, 6.143], [-7.717, 5.774, 6.062], [-1.853, 5.724, 7.434], [-5.849, 5.764, 7.436], [-5.728, 9.66, 7.474], [1.863, 1.927, 7.485], [-1.911, 1.892, 7.548], [-1.945, 7.636, 8.799], [-1.851, 3.852, 8.873], [-5.796, 7.71, 8.84], [-9.601, 7.737, 8.917], [1.866, 3.798, 8.924], [-7.576, 5.72, 9.889], [-3.85, 4.389, 9.989], [-3.887, 6.842, 10.039], [-7.696, 10.984, 10.202], [-7.659, 8.532, 10.223], [-0.04, 3.781, 10.41], [0.944, 1.546, 11.937], [-0.45, 6.386, 11.934], [1.96, 4.55, 11.995], [-5.493, 7.888, 12.044], [-8.482, 7.014, 12.287], [-3.483, 5.574, 12.35], [-7.62, 10.063, 13.236], [-1.155, 3.639, 13.334], [-6.394, 4.884, 13.504], [0.804, 5.583, 14.199], [-9.606, 8.209, 14.224], [-0.562, 1.126, 14.264], [-1.808, 6.176, 14.23], [-6.936, 7.506, 14.352], [-4.515, 6.844, 14.347], [1.402, 3.036, 14.91], [-5.109, 9.457, 14.97], [-3.774, 4.236, 15.014], [-11.026, 7.688, 16.468], [-5.923, 6.383, 16.573], [-0.73, 5.11, 16.446], [-8.11, 8.569, 16.479], [-2.944, 7.231, 16.49], [-1.655, 2.153, 16.511], [1.35, 2.976, 18.008], [-5.063, 9.381, 18.035], [-3.776, 4.252, 18.064], [-7.628, 10.038, 18.682], [-6.359, 4.866, 18.721], [-1.188, 3.645, 18.693], [-9.553, 8.109, 18.756], [-4.406, 6.817, 18.784], [0.688, 5.528, 18.757], [-0.584, 1.059, 19.418], [-6.985, 7.462, 19.428], [-1.852, 6.176, 19.45], [-6.15, 10.454, 20.953], [-4.886, 5.32, 20.996], [0.249, 4.051, 20.988], [-9.083, 9.599, 20.966], [-3.964, 8.292, 20.998], [-2.676, 3.175, 20.965], [-6.965, 7.455, 22.495], [-1.865, 6.175, 22.532], [-0.586, 1.058, 22.49], [-5.064, 9.389, 23.19], [-3.776, 4.236, 23.204], [1.354, 2.976, 23.194], [-7.601, 10.03, 23.231], [-6.341, 4.885, 23.274], [-1.246, 3.612, 23.267], [-9.542, 8.114, 23.899], [-4.423, 6.813, 23.969], [0.699, 5.52, 23.966], [-6.49, 8.994, 25.47], [-5.281, 3.81, 25.5], [-0.12, 2.551, 25.464], [-7.424, 6.01, 25.455], [-2.344, 4.683, 25.51], [2.846, 3.446, 25.426]]}}], "notes_on_the_results": {"notes": ["the search could add or remove atoms at the chemical potentials given, as if from a reservoir, and the interface energy includes what that gained; had the two crystals been their only source, with pure elements left over, the same cells would give 0.73 J/m², or less if those elements reacted in turn"]}, "run_times": ["structure search with the learned potential PET-MAD, 2 runs (135 to 159 atoms): 862 to 990 s each on 16 vCPUs (AMD EPYC).", "r²SCAN relaxation in our DFT code, 2 runs (135 to 159 atoms): 149 to 212 s each on 16 vCPUs (AMD EPYC).", "r²SCAN single point in our DFT code (135 atoms): 428 s on 16 vCPUs (AMD EPYC).", "r²SCAN single point in our DFT code (159 atoms): 242 s on 16 vCPUs (AMD EPYC)."]}